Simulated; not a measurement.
{"formula": "Hf3ZrRu2", "space_group": "P4/mmm", "property": "orbital make-up of the electronic states", "method": {"name": "r²SCAN, with Löwdin's projections of the states", "program": "our DFT code", "known_error": "In our tests on 61 crystals, our DFT code and VASP agreed within 0.05 eV on a centre and 1 point on a share nine times in ten, but another choice of orbitals often changes a share by 10 to 60% of itself, and typically moves a centre by 0.1 eV, or by 0.3 for an early metal's d and 0.7 for a metal's p."}, "notes": ["Our DFT code projects the states on free atoms' orbitals, made orthogonal by Löwdin's method, and our own script averages over energy, so counts and shares are approximate.", "A shell's centre is the mean energy of the middle 80% of its filled states, over all its element's atoms, and its marks are the means around their 10% and 90% points. Its count includes its share of the bonds, so a formally empty shell has one too.", "Energies are from the Fermi level, and states are counted down to −12 eV, or −17 for Hf 5d and Zr 4d. A shell may have gaps between its marks, so its centre is a mean and needn't be a level. Weight in a distant band can pull a mark far out, and the centre too.", "Densities of states are of both spins, and are converged to about 5%, except beside narrow peaks and in dips. Those at the Fermi level are averaged over about 0.1 eV, so beside a steep edge they take in its tail.", "The rest of the states lies in shells that aren't named, such as most elements' outer s, or in no orbital, as between the atoms. Most metals' empty p shells aren't projected on, so their neighbours' counts and shares take in part of that weight.", "These states are calculated without spin–orbit coupling, which would split Hf 5d."], "values": {"filled_shells": {"Hf 5d": {"electrons_per_atom": 2.9, "centre_eV": -2.38, "lower_mark_eV": -4.3, "upper_mark_eV": -0.4}, "Zr 4d": {"electrons_per_atom": 3.2, "centre_eV": -1.21, "lower_mark_eV": -3.0, "upper_mark_eV": -0.2}, "Ru 4d": {"electrons_per_atom": 7.4, "centre_eV": -2.76, "lower_mark_eV": -4.2, "upper_mark_eV": -1.5}}, "states_at_the_fermi_level_per_eV_per_atom": 0.57, "mean_states_per_eV_per_atom_in_ranges_from_the_fermi_level": {"−1.5 to 0 eV": 0.78, "−0.3 to 0 eV": 0.82, "0 to 0.3 eV": 0.48, "0 to 1.5 eV": 0.71}, "shares_at_the_fermi_level_percent": {"Hf 5d": 46, "Zr 4d": 25, "Ru 4d": 13, "the rest": 17}, "states_at_the_fermi_level_per_eV_per_atom_of_its_element": {"Hf 5d": 0.52, "Zr 4d": 0.85, "Ru 4d": 0.22}}, "structure": {"cell": {"a": 3.239, "c": 10.686}, "sites": [["Hf", "1a", 0, 0, 0], ["Hf", "2g", 0, 0, 0.3012], ["Zr", "1d", 0.5, 0.5, 0.5], ["Ru", "2h", 0.5, 0.5, 0.151]], "relaxed_in": "r²SCAN", "starting_structure": "a calculated one from the Alexandria database"}, "ground_state": {"method": "r²SCAN", "program": "our DFT code", "energy_above_hull_meV_per_atom": 41, "magnetic_order": "none"}, "notes_on_the_results": {"notes": ["Within 1.5 eV of the Fermi level the density of states, per eV and atom and averaged over about 0.1 eV, is highest (1.25) at the lower end of that range. Within 1.5 eV of the Fermi level it is lowest (0.46) at +0.15 eV."]}, "run_times": {"this_property": ["Our DFT code, r²SCAN single point with density of states (6 atoms, 484 k-points, 2,400-point k-mesh for the density of states): 43 s on 4 vCPUs (AMD EPYC)."]}}